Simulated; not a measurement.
{"material": "amorphous SiO₂/largely crystalline HfO₂ with an oxide layer of 50% Al and 50% Tc", "family": "dipole layers between amorphous silica and largely crystalline hafnia", "design": {"dopant": "Tc", "codopant": "Al", "share": 50}, "added_cations_1e14_per_cm2": {"Al": 3.63, "Tc": 3.63}, "method": "Learned potentials made this structure. NEP89 quenched the two films, and PET-MAD relaxed them, and then, with every mass set to 25 u, melted the middle of the stack at 5000 K, held it at 3200 K for 4.5 ps, cooled it to 1400 K in 9 ps and then to 100 K, and relaxed it. r²SCAN at 500 eV (PAW, Γ point, dipole correction) then relaxed it for up to 12 steps, towards 0.12 eV/Å. Atoms tagged 0 stayed where the potentials put them, and those tagged 2 moved as one body. The undoped stacks' and crystalline oxides' values were calculated beforehand in the DFT code, with the same PAW files. A threshold shift is the vacuum step of a blank, which is the same stack with a layer of HfO₂, less this stack's. In trials with Tc alone, no chain of bonds joined the silica to the hafnia in 8 of 11 cells. The shift of such a cell is that of two separate faces with the oxide between them, and not of a bonded gate stack.", "check_against_measurements": "This method missed its check: for six elements, differences between mean shifts were 0.32 V off, where 0.25 was allowed and predicting no change gives 0.44. That supports a large change's direction, and not its size. The other quantities are unchecked. Measured with Al alone, in other stacks: +40 mV for each 10¹⁴/cm² (Suarez-Segovia et al., IEEE Electron Device Letters), and +0.12 V for 0.56 nm of its oxide (Zheng et al., IEEE Transactions on Electron Devices, 2022). No measured shift was compared for Tc.", "limits": "There is no silicon channel, gate metal or fixed charge, and the layer was put at the interface by hand. The potentials have no explicit long-range electrostatics. PET-MAD's energies favour large dipoles more than r²SCAN's do, so it probably exaggerates differences between layers. The slab's free faces can set its gap. The melt's height is fixed by an assumed volume for each oxide, which the added thickness mostly repeats.", "note": "This is one small glass. Its step scatters from glass to glass by 0.6 to 1.2 V, depending on the layer, so only the mean of many is a prediction. A state's shares are as the DFT code divides it among the atoms, and another division would give other shares.", "zero_of_the_shifts": "The blank only adds HfO₂ to HfO₂, which should shift nothing, yet its vacuum step lies 0.26 ± 0.05 V from that of the stack with no layer, for an unknown cause. So the zero of these shifts is unsure by about that much, and those from the blank were mostly more negative than the measured ones.", "r2SCAN": {"vacuum_step_hafnia_less_silica_eV": -2.045, "slab_gap_eV": 0.976, "highest_filled_state_shares": {"O": 0.95, "Si": 0.0, "Hf": 0.05, "Tc": 0.0, "Al": 0.0}, "lowest_empty_state_shares": {"O": 0.47, "Si": 0.0, "Hf": 0.02, "Tc": 0.5, "Al": 0.01}, "threshold_shift_V": 0.384, "largest_force_left_eV_per_angstrom": 0.836, "dopants": {"Al": {"effective_coordination_number": 4.11, "oxygen_bond_angstrom": 1.775, "share_of_its_oxygens_on_Si": 0.33, "share_of_its_oxygens_on_Hf": 0.53}, "Tc": {"effective_coordination_number": 3.94, "oxygen_bond_angstrom": 1.728, "share_of_its_oxygens_on_Si": 0.0, "share_of_its_oxygens_on_Hf": 0.56}}, "Si_O_Si_bridges": 44, "oxygens_on_one_Si": 8, "O_O_bonds": 0}, "structure_from_the_learned_potentials": {"cell_angstrom": [10.5, 10.5, 30.0], "elements": "O O O O O O Si O O O O Si O Si O O O O O O Si Si O O O Si O O Si Si O O Si O O O Si Si O O O Si O Si O Si O O O O O Si Si Si O O Si Si O Si O Si O Si O O O Si O O O Si O Hf Hf O O Hf O Hf Hf O O Hf O O Hf O O O O O Hf Hf Hf O O O O O O Hf O Hf O O O Hf O Hf O Hf Hf Hf O O Hf O O O O O O Hf O O O O O O O O Hf O O O Hf Hf O O Hf Hf O O O O O Tc O Tc O O O O O Al O O Tc Al O O O Tc Al Al O O O O O O", "tags": "0111001010010010101010111001010000101100101101000110011100100100110111011222112211222222211111112221222212221112211111212111122211211221212221111111111111111111111111111111", "positions_angstrom": [[5.513, 0.102, 5.335], [9.733, 0.674, 9.678], [0.072, 6.417, 11.965], [6.184, 7.032, 10.152], [1.048, 9.253, 6.098], [4.401, 6.578, 8.223], [4.331, 3.56, 9.479], [0.268, 1.223, 5.294], [5.753, 0.95, 12.302], [9.171, 1.807, 7.28], [7.974, 6.078, 5.166], [4.495, 1.951, 12.021], [6.774, 4.021, 6.144], [9.333, 6.546, 7.907], [8.224, 0.191, 11.794], [2.059, 8.61, 8.412], [9.797, 8.809, 10.905], [5.366, 3.629, 8.225], [9.386, 6.632, 9.523], [2.837, 3.448, 8.785], [5.111, 7.688, 9.144], [8.251, 4.642, 5.944], [4.472, 4.828, 10.449], [8.119, 6.993, 11.872], [4.558, 3.367, 12.766], [6.03, 10.327, 8.349], [4.247, 4.987, 6.181], [6.438, 0.053, 9.886], [10.263, 1.562, 8.432], [2.518, 8.767, 9.937], [8.074, 7.434, 7.352], [4.642, 2.486, 5.926], [9.298, 1.867, 5.66], [9.106, 3.44, 5.222], [0.377, 0.462, 12.084], [2.879, 0.58, 5.834], [6.655, 10.395, 11.5], [1.597, 6.12, 11.442], [4.71, 0.629, 7.808], [7.489, 8.835, 5.239], [3.146, 1.076, 12.449], [4.408, 0.924, 6.218], [1.89, 7.57, 10.774], [1.841, 0.92, 11.499], [7.22, 0.104, 7.295], [4.83, 3.459, 15.809], [5.75, 8.758, 8.112], [9.016, 5.047, 7.333], [2.831, 7.26, 6.278], [1.641, 2.4, 10.896], [2.158, 10.254, 10.414], [1.318, 0.357, 6.214], [1.547, 7.996, 7.004], [1.512, 3.497, 9.717], [5.084, 1.943, 15.254], [1.377, 4.982, 10.302], [7.268, 7.373, 5.919], [4.265, 6.544, 6.601], [6.291, 8.878, 12.031], [5.257, 3.793, 6.613], [1.049, 0.831, 7.751], [6.556, 7.309, 11.694], [5.643, 7.14, 5.959], [7.098, 10.354, 5.683], [4.526, 2.215, 10.396], [4.114, 8.561, 10.065], [0.276, 7.023, 7.287], [9.669, 10.412, 11.122], [3.28, 3.536, 16.236], [0.198, 3.054, 8.895], [8.124, 0.929, 5.022], [9.5, 7.215, 11.047], [3.967, 9.436, 19.268], [0.376, 1.882, 24.548], [0.376, 7.136, 24.546], [5.629, 3.035, 24.969], [7.479, 2.312, 19.586], [5.767, 3.251, 19.393], [9.13, 8.286, 24.971], [9.127, 9.721, 23.442], [9.162, 9.027, 19.55], [8.887, 10.026, 21.215], [2.121, 8.284, 24.972], [7.376, 7.138, 24.551], [7.376, 0.632, 22.961], [3.875, 0.632, 22.959], [2.126, 4.47, 23.449], [5.627, 8.286, 24.978], [9.127, 5.844, 24.919], [9.474, 6.003, 18.777], [5.792, 7.41, 17.957], [2.049, 4.796, 21.381], [7.745, 6.386, 17.661], [5.772, 8.536, 19.639], [7.25, 0.832, 20.835], [3.931, 8.007, 15.778], [7.38, 3.358, 23.154], [3.876, 5.883, 22.964], [0.379, 5.875, 22.966], [1.58, 9.278, 14.856], [0.378, 3.349, 23.157], [3.876, 7.134, 24.55], [5.623, 0.594, 24.916], [2.125, 9.719, 23.441], [1.484, 2.059, 18.072], [0.376, 8.599, 23.148], [2.129, 5.842, 24.92], [5.628, 4.475, 23.445], [6.894, 5.057, 19.001], [4.015, 0.612, 20.724], [8.374, 8.341, 17.505], [5.626, 9.723, 23.447], [9.13, 4.473, 23.448], [0.331, 5.681, 20.556], [2.604, 6.836, 19.896], [2.476, 9.745, 21.327], [3.835, 5.605, 20.846], [9.504, 10.428, 17.935], [2.124, 3.031, 24.977], [2.241, 1.899, 20.733], [3.877, 3.357, 23.16], [8.873, 5.375, 16.407], [5.638, 9.896, 21.294], [7.268, 5.829, 20.844], [8.554, 2.264, 14.708], [9.125, 0.592, 24.915], [3.877, 8.606, 23.162], [0.376, 0.625, 22.963], [7.988, 4.78, 14.151], [5.389, 7.014, 20.85], [7.375, 5.884, 22.967], [0.707, 10.429, 19.627], [2.378, 4.029, 17.881], [9.127, 3.034, 24.974], [5.624, 5.844, 24.919], [0.682, 4.17, 19.211], [7.377, 1.888, 24.544], [2.054, 8.688, 19.738], [7.375, 8.606, 23.16], [2.125, 0.589, 24.913], [3.875, 1.884, 24.545], [5.405, 1.076, 16.972], [0.193, 7.819, 20.195], [1.714, 8.705, 17.58], [7.457, 1.18, 16.935], [7.165, 10.018, 19.233], [9.921, 2.181, 20.361], [8.226, 10.092, 16.746], [8.922, 10.025, 15.255], [0.862, 1.688, 19.68], [9.092, 4.985, 21.29], [1.353, 5.452, 17.115], [5.68, 3.22, 17.256], [7.741, 7.586, 19.969], [9.98, 3.344, 16.675], [4.315, 4.989, 12.172], [3.88, 4.376, 19.206], [6.759, 6.929, 15.582], [2.613, 9.138, 16.151], [5.643, 8.005, 16.325], [5.264, 4.742, 15.002], [5.674, 4.527, 21.244], [5.772, 6.222, 12.724], [9.224, 3.76, 15.046], [10.243, 4.911, 17.598], [6.528, 5.695, 14.353], [2.759, 5.734, 12.472], [5.475, 1.943, 21.098], [6.196, 9.675, 16.449], [4.602, 1.482, 18.815], [0.071, 3.946, 14.076], [3.428, 0.118, 16.459]]}, "structure_after_r2SCAN": {"cell_angstrom": [10.5, 10.5, 30.0], "elements": "O O O O O O Si O O O O Si O Si O O O O O O Si Si O O O Si O O Si Si O O Si O O O Si Si O O O Si O Si O Si O O O O O Si Si Si O O Si Si O Si O Si O Si O O O Si O O O Si O Hf Hf O O Hf O Hf Hf O O Hf O O Hf O O O O O Hf Hf Hf O O O O O O Hf O Hf O O O Hf O Hf O Hf Hf Hf O O Hf O O O O O O Hf O O O O O O O O Hf O O O Hf Hf O O Hf Hf O O O O O Tc O Tc O O O O O Al O O Tc Al O O O Tc Al Al O O O O O O", "tags": "0111001010010010101010111001010000101100101101000110011100100100110111011222112211222222211111112221222212221112211111212111122211211221212221111111111111111111111111111111", "positions_angstrom": [[5.513, 0.102, 5.335], [9.727, 0.685, 9.682], [0.066, 6.441, 11.968], [6.215, 7.053, 10.107], [1.048, 9.253, 6.098], [4.401, 6.578, 8.223], [4.327, 3.562, 9.462], [0.268, 1.223, 5.294], [5.729, 0.958, 12.311], [9.171, 1.807, 7.28], [7.974, 6.078, 5.166], [4.48, 1.978, 12.025], [6.774, 4.021, 6.144], [9.333, 6.546, 7.907], [8.209, 0.199, 11.798], [2.059, 8.61, 8.412], [9.786, 8.823, 10.894], [5.366, 3.629, 8.225], [9.382, 6.625, 9.529], [2.837, 3.448, 8.785], [5.109, 7.691, 9.126], [8.251, 4.642, 5.944], [4.453, 4.851, 10.405], [8.112, 7.034, 11.872], [4.572, 3.417, 12.75], [6.03, 10.327, 8.349], [4.247, 4.987, 6.181], [6.423, 0.063, 9.892], [10.263, 1.562, 8.432], [2.522, 8.769, 9.928], [8.074, 7.434, 7.352], [4.642, 2.486, 5.926], [9.298, 1.867, 5.66], [9.106, 3.44, 5.222], [0.375, 0.463, 12.071], [2.879, 0.58, 5.834], [6.64, 10.41, 11.497], [1.588, 6.138, 11.43], [4.71, 0.629, 7.808], [7.489, 8.835, 5.239], [3.118, 1.135, 12.463], [4.408, 0.924, 6.218], [1.875, 7.588, 10.776], [1.835, 0.932, 11.482], [7.22, 0.104, 7.295], [4.769, 3.441, 15.54], [5.75, 8.758, 8.112], [9.016, 5.047, 7.333], [2.831, 7.26, 6.278], [1.633, 2.41, 10.885], [2.186, 10.255, 10.428], [1.318, 0.357, 6.214], [1.547, 7.996, 7.004], [1.506, 3.506, 9.705], [4.624, 1.895, 15.032], [1.371, 4.987, 10.308], [7.268, 7.373, 5.919], [4.265, 6.544, 6.601], [6.265, 8.888, 12.028], [5.257, 3.793, 6.613], [1.049, 0.831, 7.751], [6.554, 7.336, 11.641], [5.643, 7.14, 5.959], [7.098, 10.354, 5.683], [4.524, 2.238, 10.408], [4.115, 8.536, 10.075], [0.276, 7.023, 7.287], [9.655, 10.422, 11.116], [3.314, 4.086, 15.761], [0.196, 3.059, 8.89], [8.124, 0.929, 5.022], [9.496, 7.233, 11.035], [3.617, 9.282, 18.897], [0.032, 1.72, 24.208], [0.033, 6.975, 24.206], [5.285, 2.873, 24.629], [7.17, 2.167, 19.319], [5.427, 3.079, 19.122], [8.786, 8.125, 24.63], [8.784, 9.56, 23.102], [8.754, 8.673, 19.178], [8.57, 9.832, 20.779], [1.778, 8.123, 24.632], [7.032, 6.976, 24.211], [7.032, 0.471, 22.621], [3.532, 0.471, 22.619], [1.783, 4.309, 23.109], [5.283, 8.124, 24.638], [8.783, 5.682, 24.579], [9.133, 6.466, 18.334], [5.435, 7.216, 17.588], [1.693, 4.596, 21.043], [7.353, 6.205, 17.274], [5.375, 8.353, 19.286], [6.936, 0.622, 20.477], [3.625, 7.86, 15.502], [7.036, 3.197, 22.814], [3.533, 5.722, 22.624], [0.036, 5.714, 22.626], [1.304, 9.065, 14.437], [0.034, 3.188, 22.817], [3.532, 6.973, 24.21], [5.28, 0.433, 24.576], [1.782, 9.558, 23.101], [1.454, 2.299, 17.742], [0.033, 8.438, 22.808], [1.785, 5.681, 24.58], [5.284, 4.314, 23.105], [6.646, 4.892, 18.672], [3.695, 0.448, 20.418], [7.877, 8.247, 17.143], [5.282, 9.561, 23.107], [8.786, 4.311, 23.108], [0.104, 5.701, 20.335], [2.204, 6.742, 19.755], [2.106, 9.632, 20.975], [3.475, 5.411, 20.502], [9.141, 10.294, 17.707], [1.781, 2.87, 24.637], [2.042, 1.867, 20.432], [3.533, 3.196, 22.82], [8.717, 5.234, 16.158], [5.302, 9.709, 20.94], [6.914, 5.674, 20.535], [8.923, 2.427, 14.688], [8.782, 0.43, 24.574], [3.534, 8.444, 22.821], [0.032, 0.464, 22.623], [8.285, 4.918, 13.764], [4.98, 6.828, 20.469], [7.032, 5.723, 22.626], [0.687, 10.478, 18.998], [2.115, 4.364, 17.261], [8.783, 2.872, 24.634], [5.281, 5.682, 24.579], [0.407, 4.595, 18.7], [7.033, 1.727, 24.204], [1.727, 8.579, 19.39], [7.032, 8.445, 22.82], [1.781, 0.428, 24.573], [3.532, 1.723, 24.205], [4.962, 0.922, 16.682], [-0.092, 7.834, 20.013], [1.314, 8.661, 17.21], [7.054, 1.085, 16.568], [6.767, 9.865, 18.821], [9.837, 2.27, 19.763], [7.842, 10.027, 16.562], [8.506, 9.899, 15.048], [0.8, 1.689, 19.23], [8.785, 4.956, 20.888], [1.319, 6.113, 16.892], [5.364, 3.004, 17.045], [7.279, 7.475, 19.772], [10.687, 3.976, 16.165], [4.292, 5.017, 12.101], [3.545, 4.309, 18.791], [6.607, 6.884, 15.282], [2.254, 8.956, 15.793], [5.367, 7.88, 15.972], [5.779, 4.452, 14.908], [5.331, 4.355, 20.905], [5.776, 6.19, 12.618], [9.539, 3.974, 14.678], [10.176, 5.452, 17.258], [6.694, 5.601, 14.086], [2.754, 5.761, 12.464], [5.158, 1.767, 20.79], [5.802, 9.571, 16.139], [4.228, 1.314, 18.534], [0.266, 4.003, 13.549], [3.046, -0.048, 16.077]]}, "run_times": ["melt and quench of 2 cells with the learned potential PET-MAD, 64 runs (172 atoms): 3,551 to 6,414 s each on 4 vCPUs (AMD EPYC, Intel Xeon).", "r²SCAN relaxation, 128 runs (172 atoms): 168 to 1,793 s each on 16 vCPUs (AMD EPYC, Intel Xeon).", "HSE06 single point, 2 runs (172 atoms): 1,101 to 1,253 s each on 16 vCPUs (AMD EPYC, Intel Xeon)."]}